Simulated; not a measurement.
{"formula": "ZnTa2O6", "space_group": "P4_2/mnm", "property": "infrared spectrum", "method": {"name": "r²SCAN, from the harmonic vibrations at Γ and the Born charges", "program": "dft", "known_error": "In our tests of r²SCAN on 200 measured infrared and Raman lines of 41 crystals, half of the frequencies were within 1.6% and nine in ten within 7%, soft ones worst, but no intensity was compared with a measurement."}, "notes": ["By symmetry, the optical modes are 4A1g + 2B1g + 4B2g + 6Eg, seen in Raman spectra alone; 4A2u + 8Eu, seen in infrared spectra alone; and A1u + 2A2g + 5B1u + B2u, seen in neither.", "The lines are at their harmonic, transverse frequencies. Stability away from Γ wasn't calculated. Only some are described one by one, mostly the strongest. Intensities are areas, averaged over directions and for a mole of the formula as it's written. A relative one has the largest as 100, and is null where symmetry forbids the line. Brackets give the direction of the field that is absorbed. Only the main shares of the kinetic energy are given. A line with no motion named may still stretch bonds.", "The values leave out spin–orbit coupling.", "The remaining notes are on the crystal's structure and ground state.", "In a wide-gap oxide of Ti, V, Nb, Ta, Mo or W, the gap in r²SCAN is typically 0 to 15% below the measured edge of absorption, by our tests."], "caution": "Some of these results are doubtful; see the notes after them.", "structure": {"cell": {"a": 4.739, "c": 9.189}, "sites": [["Zn", "2a", 0, 0, 0], ["Ta", "4e", 0, 0, 0.332], ["O", "4f", 0.3109, 0.3109, 0], ["O", "8j", 0.2957, 0.2957, 0.323]], "relaxed_in": "r²SCAN", "starting_structure": "a calculated one from the Materials Cloud three-dimensional crystals database, as copied in the data set Massive Atomic Diversity"}, "values": {"infrared_active_lines": 12, "strongest_line_cm-1": 204, "its_intensity_km_per_mol": 3736, "total_intensity_km_per_mol": 13900, "highest_polar_longitudinal_frequency_cm-1": 881, "lines": [{"frequency_cm-1": 28, "symmetry": "Eg", "relative_intensity": null, "raman_active": true, "kinetic_energy": "Ta 99%"}, {"frequency_cm-1": 156, "symmetry": "Eu (⊥ c)", "relative_intensity": 17, "raman_active": false, "kinetic_energy": "Zn 80%"}, {"frequency_cm-1": 204, "symmetry": "Eu (⊥ c)", "relative_intensity": 100, "raman_active": false, "kinetic_energy": "O 73%, Ta 23%"}, {"frequency_cm-1": 208, "symmetry": "A2u (∥ c)", "relative_intensity": 15, "raman_active": false, "kinetic_energy": "Zn 84%", "motion": "stretches Zn–O"}, {"frequency_cm-1": 224, "symmetry": "Eu (⊥ c)", "relative_intensity": 9, "raman_active": false, "kinetic_energy": "Ta 64%, Zn 25%"}, {"frequency_cm-1": 264, "symmetry": "A2u (∥ c)", "relative_intensity": 97, "raman_active": false, "kinetic_energy": "O 71%, Ta 26%", "motion": "stretches Ta–O"}, {"frequency_cm-1": 504, "symmetry": "Eu (⊥ c)", "relative_intensity": 81, "raman_active": false, "kinetic_energy": "O 93%", "motion": "stretches Ta–O"}, {"frequency_cm-1": 547, "symmetry": "A2u (∥ c)", "relative_intensity": 9, "raman_active": false, "kinetic_energy": "O 100%", "motion": "stretches Ta–O"}, {"frequency_cm-1": 563, "symmetry": "Eu (⊥ c)", "relative_intensity": 33, "raman_active": false, "kinetic_energy": "O 100%", "motion": "stretches Ta–O"}, {"frequency_cm-1": 890, "symmetry": "B2g", "relative_intensity": null, "raman_active": true, "kinetic_energy": "O 99%", "motion": "stretches Ta–O"}], "all_absorbing_lines_cm-1": [95, 156, 204, 208, 224, 264, 307, 421, 504, 547, 563, 866], "their_relative_intensities": [1, 17, 100, 15, 9, 97, 0, 6, 81, 9, 33, 3]}, "ground_state": {"method": "r²SCAN", "program": "dft", "energy_above_hull_meV_per_atom": 7, "magnetic_order": "none"}, "notes_on_the_results": {"notes": ["The second strongest line, at 264 cm⁻¹, is 97% as strong as the strongest, so a small error could make them change places.", "The Born charges, as means over directions and each element's atoms, are 2.65 for Zn, 7.30 for Ta and −2.87 for O.", "The remaining notes are on the crystal's structure and ground state.", "The crystal lies 7 meV per atom above another structure of this formula, a measured one (COD 2002311) in space group Pbcn."]}, "run_times": {"this_property": ["r²SCAN DFPT Γ-point phonons, permittivity and Born charges with their ground state (18 atoms, 75 k-points, 144-point k-mesh for the field's response in a reduced basis): 97 s on 16 vCPUs (AMD EPYC)."]}}